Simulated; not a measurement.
{"formula": "NiPtZn", "space_group": "Amm2", "property": "plasma frequency and Fermi velocity", "method": {"name": "r²SCAN", "program": "The DFT code and BoltzTraP2 26.3.1", "known_error": "In our tests on 28 metals, its plasma frequencies missed the measured ones by 13% in the median and were mostly too high, most of all in the magnets Fe and FeSn, at 1.7 and 2.6 times the measured."}, "notes": ["BoltzTraP2 interpolated the bands from 1089 irreducible k-points. The sums over the Fermi surface are at 300 K, without spin–orbit coupling. The plasma frequency is Drude's, unscreened. All electrons are taken to have one mean free path λ, which isn't calculated. Correlations that make electrons heavier are left out.", "These are the figures of the magnetic order that is given, and can change much with that order."], "caution": "The crystal's structure or ground state is in some doubt; see the notes after the results.", "values": {"plasma_frequency_eV": 4.2, "rms_fermi_velocity_1e5_m_per_s": 4.2, "resistivity_times_mean_free_path_1e-16_ohm_m2": 13.2, "lowest_plasma_frequency_eV": 3.86, "highest_plasma_frequency_eV": 4.64, "resistivity_times_mean_free_path_along_best_axis_1e-16_ohm_m2": 11.5, "resistivity_times_mean_free_path_along_worst_axis_1e-16_ohm_m2": 15.2, "spin_polarisation_of_current_percent": 29}, "structure": {"cell": {"a": 3.719, "b": 3.732, "c": 11.262}, "sites": [["Ni", "2a", 0, 0, 0], ["Ni", "2a", 0, 0, 0.3383], ["Pt", "2b", 0.5, 0, 0.1634], ["Pt", "2b", 0.5, 0, 0.8442], ["Zn", "2a", 0, 0, 0.6734], ["Zn", "2b", 0.5, 0, 0.5]], "relaxed_in": "r²SCAN", "starting_structure": "a calculated one from the Alexandria database"}, "ground_state": {"method": "r²SCAN", "program": "dft", "energy_above_hull_meV_per_atom": 97, "magnetic_order": "ferromagnetic", "kind_of_order_is_decided_in_this_method": false}, "notes_on_the_results": {"notes": ["The plasma frequency is 4.64 eV along b, 4.07 along a and 3.86 along c, with a root mean square of 4.20.", "The resistivity times λ is 11.5 × 10⁻¹⁶ Ω m² along b, 13.3 along a and 15.2 along c, with a harmonic mean of 13.2.", "The mean plasma frequency is 3.37 eV for the majority spin and 2.51 eV for the minority spin, which add in squares. In these sums the two spins have 0.25 and 0.25 states per eV and atom, with root-mean-square velocities of 4.80 and 3.51 × 10⁵ m/s. With one relaxation time, the current's spin polarisation is 29%, in favour of the majority spin.", "The remaining notes are on the crystal's structure and ground state.", "The magnetic order is undecided, since the lowest states are too close to rank with confidence. DFT often gives a metal weak moments that the real one lacks, so this one's may not be real."]}, "run_times": {"this_property": ["r²SCAN single point with band energies, 6 runs (6 atoms, 1,344 k-points, spin-polarised): from 18 s (bands at 320 k-points) to 70 s (bands at 545 k-points) on 16 vCPUs, summing to 4.9 min.", "BoltzTraP2, band interpolation and Boltzmann transport, 3 runs (6 atoms, 11 bands): from 18 s (430 irreducible k-points) to 23 s (1,089 irreducible k-points) on 4 vCPUs (AMD EPYC), summing to 61 s.", "Together these used 83 vCPU-minutes."]}}